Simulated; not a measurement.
{"series": "Capture at the levels of N_i in Hf₀.₅Zr₀.₅O₂ in hafnia's polar orthorhombic form, with Hf and Zr in alternate (001) planes", "what_changes": "the charge", "about": "These values are gathered from the members' own records, and the series may have further members that aren't given here. A pair of members is compared in the methods that have both. The methods disagree on it if two put it in opposite orders, each by more than any stated margin, and it's otherwise too close to tell if one is within that margin. Signs are counted likewise. A percentage is null where the mean size is within the margin. Agreement between methods doesn't show that they're right.", "quantities": [{"quantity": "the level above the valence band, in eV", "methods_and_checks": ["DFT, in supercells of 120 to 224 sites, with the screened hybrid HSE06, r²SCAN with 1/ε∞ of exact exchange (DD-r²SCAN), the middle-range hybrid HISS and plain r²SCAN. Each has its own band edges and its own curves, along the line between the two charges' minima. A small v is a vacancy. HSE06's levels passed their lab check, missing 55 measured ones, mostly in Si, Ge and GaN, by 0.13 eV on average (10% of the gap), while HISS's and r²SCAN's failed it. HSE06's differences within a host missed by 0.14 eV, nearly their own mean size, its only three in oxides were about 0.4 eV too shallow, and no gate oxide or silicon nitride was checked."], "members": [{"member": "(+2/+1)", "note": "Its own record has further notes.", "HSE06": 1.56, "DD-r²SCAN": 1.92, "HISS": 2.12, "r²SCAN": 0.79}, {"member": "(+1/0)", "note": "Its own record has further notes.", "HSE06": 2.26, "DD-r²SCAN": 2.41, "HISS": 2.74, "r²SCAN": 1.34}, {"member": "(0/-1)", "note": "Its own record has further notes.", "HSE06": 2.67, "DD-r²SCAN": 3.07, "HISS": 3.31, "r²SCAN": 1.87}, {"member": "(-1/-2)", "note": "-2 is never the stable charge. Its own record has further notes.", "HSE06": 4.23, "DD-r²SCAN": 4.47, "HISS": 4.89, "r²SCAN": 3.27}, {"member": "(-2/-3)", "note": "-2 is never the stable charge. Its own record has further notes.", "HSE06": 2.76, "DD-r²SCAN": 3.18, "HISS": 3.4, "r²SCAN": 2.06}], "agreement": {"margin": 0.03, "all methods": {"on_each_member's_sign": {"agree": 5, "disagree": 0}, "on_each_pair's_order": {"agree": 10, "disagree": 0}}, "DD-r²SCAN against HSE06": {"on_each_member's_sign": {"agree": 5, "disagree": 0}, "on_each_pair's_order": {"agree": 10, "disagree": 0}, "mean_difference": 0.314, "mean_absolute_difference_as_percent_of_the_mean_size": 11.6, "mean_absolute_difference_in_changes_between_members_as_percent_of_their_mean_size": 12.0}, "HISS against HSE06": {"on_each_member's_sign": {"agree": 5, "disagree": 0}, "on_each_pair's_order": {"agree": 10, "disagree": 0}, "mean_difference": 0.596, "mean_absolute_difference_as_percent_of_the_mean_size": 22.1, "mean_absolute_difference_in_changes_between_members_as_percent_of_their_mean_size": 7.5}, "r²SCAN against HSE06": {"on_each_member's_sign": {"agree": 5, "disagree": 0}, "on_each_pair's_order": {"agree": 10, "disagree": 0}, "mean_difference": -0.83, "mean_absolute_difference_as_percent_of_the_mean_size": 30.8, "mean_absolute_difference_in_changes_between_members_as_percent_of_their_mean_size": 11.5}}}, {"quantity": "the mean of the two charges' relaxation energies, in eV", "methods_and_checks": ["DFT, in supercells of 120 to 224 sites, with the screened hybrid HSE06, r²SCAN with 1/ε∞ of exact exchange (DD-r²SCAN), the middle-range hybrid HISS and plain r²SCAN. Each has its own band edges and its own curves, along the line between the two charges' minima. A small v is a vacancy. These missed their lab check: 20 in HSE06, mostly in GaN, were too large by 0.17 eV on average (53% of their mean), as an offset and not a factor, though changes within a host were good to 28%."], "members": [{"member": "(+2/+1)", "note": "Its own record has further notes. r²SCAN's rests on an extended curve.", "HSE06": 1.62, "DD-r²SCAN": 1.69, "HISS": 1.8, "r²SCAN": 1.44}, {"member": "(+1/0)", "note": "Its own record has further notes. HSE06's, DD-r²SCAN's and r²SCAN's rest on an extended curve.", "HSE06": 2.88, "DD-r²SCAN": 3.01, "HISS": 2.93, "r²SCAN": 2.49}, {"member": "(0/-1)", "note": "Its own record has further notes.", "HSE06": 1.71, "DD-r²SCAN": 1.77, "HISS": 1.87, "r²SCAN": 1.56}, {"member": "(-1/-2)", "note": "-2 is never the stable charge. Its own record has further notes. HSE06's, DD-r²SCAN's, HISS's and r²SCAN's rest on an extended curve.", "HSE06": 3.08, "DD-r²SCAN": 3.1, "HISS": 3.33, "r²SCAN": 2.77}, {"member": "(-2/-3)", "note": "-2 is never the stable charge. Its own record has further notes.", "HSE06": 1.57, "DD-r²SCAN": 1.61, "HISS": 1.69, "r²SCAN": 1.43}], "agreement": {"margin": 0.03, "all methods": {"on_each_member's_sign": {"agree": 5, "disagree": 0}, "on_each_pair's_order": {"agree": 9, "disagree": 0}}, "DD-r²SCAN against HSE06": {"on_each_member's_sign": {"agree": 5, "disagree": 0}, "on_each_pair's_order": {"agree": 10, "disagree": 0}, "mean_difference": 0.064, "mean_absolute_difference_as_percent_of_the_mean_size": 2.9, "mean_absolute_difference_in_changes_between_members_as_percent_of_their_mean_size": 5.8}, "HISS against HSE06": {"on_each_member's_sign": {"agree": 5, "disagree": 0}, "on_each_pair's_order": {"agree": 10, "disagree": 0}, "mean_difference": 0.152, "mean_absolute_difference_as_percent_of_the_mean_size": 7.0, "mean_absolute_difference_in_changes_between_members_as_percent_of_their_mean_size": 10.7}, "r²SCAN against HSE06": {"on_each_member's_sign": {"agree": 5, "disagree": 0}, "on_each_pair's_order": {"agree": 9, "disagree": 0}, "mean_difference": -0.234, "mean_absolute_difference_as_percent_of_the_mean_size": 10.8, "mean_absolute_difference_in_changes_between_members_as_percent_of_their_mean_size": 15.4}}}, {"quantity": "the classical barrier to capturing an electron, in eV, where the level is in the gap and the curves give one under 2.5", "methods_and_checks": ["DFT, in supercells of 120 to 224 sites, with the screened hybrid HSE06, r²SCAN with 1/ε∞ of exact exchange (DD-r²SCAN), the middle-range hybrid HISS and plain r²SCAN. Each has its own band edges and its own curves, along the line between the two charges' minima. A small v is a vacancy. These missed their lab check: half of 16 in HSE06 were 0.12 to 2.3 eV where the measured activation energy is under 0.09, so a high one doesn't show that the real capture is slow."], "members": [{"member": "(+2/+1)", "note": "Its own record has further notes. HSE06's, DD-r²SCAN's and HISS's rest on an extended curve."}, {"member": "(+1/0)", "note": "Its own record has further notes. HSE06's, DD-r²SCAN's, HISS's and r²SCAN's rest on an extended curve.", "HSE06": 0.05, "DD-r²SCAN": 0.01, "HISS": 0.08, "r²SCAN": 0.03}, {"member": "(0/-1)", "note": "Its own record has further notes. HSE06's is not found, as the level stops moving."}, {"member": "(-1/-2)", "note": "-2 is never the stable charge. Its own record has further notes. HSE06's is 0.2 to 0.3, by where the extension begins. DD-r²SCAN's rests on an extended curve."}, {"member": "(-2/-3)", "note": "-2 is never the stable charge. Its own record has further notes."}]}, {"quantity": "the classical barrier to capturing a hole, in eV, where the level is in the gap and the curves give one under 2.5", "methods_and_checks": ["DFT, in supercells of 120 to 224 sites, with the screened hybrid HSE06, r²SCAN with 1/ε∞ of exact exchange (DD-r²SCAN), the middle-range hybrid HISS and plain r²SCAN. Each has its own band edges and its own curves, along the line between the two charges' minima. A small v is a vacancy. These missed their lab check: half of 16 in HSE06 were 0.12 to 2.3 eV where the measured activation energy is under 0.09, so a high one doesn't show that the real capture is slow."], "members": [{"member": "(+2/+1)", "note": "Its own record has further notes. HSE06's, DD-r²SCAN's and r²SCAN's rest on an extended curve.", "HSE06": 0.0, "DD-r²SCAN": 0.03, "HISS": 0.05, "r²SCAN": 0.06}, {"member": "(+1/0)", "note": "Its own record has further notes.", "r²SCAN": 0.0}, {"member": "(0/-1)", "note": "Its own record has further notes. r²SCAN's rests on an extended curve.", "r²SCAN": 0.04}, {"member": "(-1/-2)", "note": "-2 is never the stable charge. Its own record has further notes.", "r²SCAN": 0.09}, {"member": "(-2/-3)", "note": "-2 is never the stable charge. Its own record has further notes. HSE06's, DD-r²SCAN's and HISS's rest on an extended curve."}]}]}